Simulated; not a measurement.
{"formula": "BaIn2PaCl8", "space_group": "Pmmm", "property": "Bader charges", "method": {"name": "r²SCAN+rVV10, with Bader's analysis of the density", "program": "our DFT code", "known_error": "In our tests on over 100 crystals, our DFT code's and VASP's mean charges of an element differed by 0.01 e in the median, and by about 0.3 e at most, in perchlorates, where our DFT code's match a calculation with all the electrons."}, "notes": ["Sites are numbered by element in the order of the structure's list, and are given only where an element's atoms differ by 0.05 e or more.", "A Bader charge is not an oxidation state: in a salt it's usually smaller, and in an alloy it also counts how the atoms share the space.", "Our own script averages the atoms' charges, and gives any maximum of the density on a bond between two like atoms of a non-metal or metalloid to those atoms.", "The values leave out spin–orbit coupling.", "The remaining notes are on the crystal's structure and ground state.", "Few compounds of Pa have been made, so a missing competing phase is likelier than usual.", "A partly filled 5f shell has several states in r²SCAN, and a calculation can end in one that is up to 0.1 eV per atom above the lowest, with another gap and another ranking of the magnetic orders.", "r²SCAN puts the filled 5f levels of protactinium too high and the empty ones too low, so the real gap may be much wider than r²SCAN's, as it was by 1.5 to 2 eV in our tests of three dioxides.", "r²SCAN+rVV10 can choose the wrong magnetic order, or give one to a crystal that really has none."], "caution": "The crystal's structure or ground state is in some doubt; see the notes after the results.", "structure": {"cell": {"a": 4.923, "b": 7.475, "c": 9.802}, "sites": [["Ba", "1a", 0, 0, 0], ["In", "2t", 0.5, 0.5, 0.2458], ["Pa", "1c", 0, 0, 0.5], ["Cl", "2o", 0.5, 0.2518, 0], ["Cl", "2p", 0.5, 0.204, 0.5], ["Cl", "4u", 0, 0.2235, 0.2799]], "relaxed_in": "r²SCAN+rVV10", "starting_structure": "a calculated one from the Alexandria database"}, "values": {"mean_charges_e": {"Ba": 1.62, "In": 0.84, "Pa": 2.52, "Cl": -0.73}, "charges_of_unlike_sites_e": {"Cl1": -0.79, "Cl2": -0.7, "Cl3": -0.71}, "mean_basin_volumes_Å3": {"Ba": 26.6, "In": 28.9, "Pa": 19.6, "Cl": 30.4}}, "ground_state": {"method": "r²SCAN+rVV10", "program": "our DFT code", "energy_above_hull_meV_per_atom": 49, "magnetic_order": "antiferromagnetic"}, "notes_on_the_results": {"notes": ["The basins leave out 4% of the cell, where the density is under 0.001 electrons per bohr³.", "The remaining notes are on the crystal's structure and ground state.", "The crystal's relaxation began in space group P2/m with 12 atoms in the primitive cell, and ended within 0.03 Å of the higher symmetry of space group Pmmm.", "The crystal's strongest bonds, judged by their lengths, formed layers before its relaxation, and now form a three-dimensional network.", "The ground state's moments on protactinium are the spins alone, without the orbital moments that spin–orbit coupling brings. The real moments on protactinium, and their order, may be quite different, or they may vanish."]}, "run_times": {"this_property": ["Our DFT code, r²SCAN+rVV10 single point with Bader charges (24 atoms, 72 k-points, spin-polarised): 25 s on 16 vCPUs (Intel Xeon)."]}}